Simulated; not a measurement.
{"formula": "CrRh2S4", "space_group": "P4_122", "property": "magnetic ground state among collinear orders", "method": {"name": "r²SCAN", "program": "dft", "known_error": "On metals of V to Ni other than oxides and halides in our tests, it told rightly whether a magnet has a net moment or is an antiferromagnet in 82 of 96, made strong magnets' net moments 14% too large on average, and gave moments to 13 of 22 that have no magnetic order. Its competing phases and elements may have used any of our builds. Put on one zero, their energies agreed within 0.13 meV per atom in nine of ten, but about one magnetic run in fifty ended in another state."}, "notes": ["The moments are spins alone, and a site's is that within a sphere whose radius is about 0.4 of its atom's shortest bond.", "A label such as Rh2 counts that element's sites, in the structure's order.", "Plain r²SCAN's moments in the antiferromagnetic metals that we tested were about right where the measured ones are large, but 1 to 2 μB too high where those are about 2 μB or less. Plain r²SCAN also gives moments, small or large, to many metals that have no magnetic order.", "Without a U, r²SCAN can turn an insulating sulfide or selenide with moments into a metal, as r²SCAN did GaV₄S₈ in our tests, though most such metals had no gap in HSE06 either."], "caution": "Some of these results are doubtful; see the notes after them.", "structure": {"cell": {"a": 6.915, "c": 10.012}, "sites": [["Cr", "4a", 0, 0.2472, 0], ["Rh", "4b", 0.5, 0.2466, 0], ["Rh", "4c", 0.2543, 0.2543, 0.375], ["S", "8d", 0.0104, 0.2494, 0.7623], ["S", "8d", 0.2537, 0.4842, 0.9877]], "relaxed_in": "r²SCAN", "starting_structure": "a calculated one from the Alexandria database"}, "values": {"magnetic_order": "antiferromagnetic", "kind_of_order_is_decided_in_this_method": false, "net_moment_μB_per_formula_unit": 0.0, "site_moments_μB": {"Cr": [2.65, -2.65], "Rh2": [0.51, -0.51], "S1": [0.09, -0.09]}, "list_of_orders": [{"order": "parallel spins on Cr with Rh2 opposed", "energy_meV_per_magnetic_atom": 0}, {"order": "the ground state's order (spins opposed in none of the Cr–Cr pairs at 3.49 Å, all at 6.00 Å and half at 6.09 Å)", "energy_meV_per_magnetic_atom": 0.8}, {"order": "spins opposed in none of the Cr–Cr pairs at 3.49 Å, half at 6.00 Å and 1/4 at 6.09 Å (0.3 μB on only half of the Rh)", "energy_meV_per_magnetic_atom": 3.2}, {"order": "spins opposed in 1/4 of the Cr–Cr pairs at 3.49 Å, half at 6.00 Å and half at 6.09 Å (0.2 μB on only 1/8 of the Rh)", "energy_meV_per_magnetic_atom": 3.4}, {"order": "spins opposed in all of the Cr–Cr pairs at 3.49 Å, all at 6.00 Å and none at 6.09 Å (no moment on Rh)", "energy_meV_per_magnetic_atom": 10.9}]}, "ground_state": {"method": "r²SCAN", "program": "dft", "energy_above_hull_meV_per_atom": 114}, "notes_on_the_results": {"notes": ["By their coarse meshes of k-points, the list's energies can be several meV off.", "Another structure of this formula, one built by analogy with a form of CrRh₂Se₄, in space group C2/m, lies 26 meV per atom below the crystal.", "The magnetic order is undecided, since the lowest states are too close to rank with confidence. One of them has a net moment of 2.5 μB per formula unit, and the values are for another. Spins are parallel out to 4.07 Å, and opposed in all of the Cr–Rh2 pairs at 4.08 Å and in all at 4.15 Å.", "This is the lowest state found from ten collinear starts. The list's distances and energies, per magnetic atom, are from rougher runs with fewer k-points, on the structure relaxed from parallel spins. With the two compared states relaxed and with the full k-points, this state lies 3.6 meV per magnetic atom below parallel spins. The list leaves out further states, from +6.5 up. The atoms that count as magnetic here are all of the Cr and half of the Rh."]}}